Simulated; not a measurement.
{"formula": "BaBePH", "space_group": "P3m1", "property": "band gap", "method": {"name": "HSE06, without phonons or spin–orbit coupling, but for the values that name the coupling", "program": "dft", "known_error": "In our tests on 150 semiconductors to which it gave 1 to 4 eV, HSE06 missed the measured gap by 0.3 eV on average, and was up to about 1 eV too narrow in ionic ones."}, "notes": ["HSE06's band edges were sought on its k-mesh, at points where the ground state's bands lie at or near their edges, and where its own levels pointed to a narrower gap. So a place that symmetry doesn't fix is usually taken from those bands, and is only rough.", "Coordinates of k are in the reciprocal axes of the conventional cell."], "structure": {"cell": {"a": 4.021, "c": 4.975}, "sites": [["Ba", "1a", 0, 0, 0], ["Be", "1b", "1/3", "2/3", 0.4498], ["P", "1c", "2/3", "1/3", 0.5261], ["H", "1b", "1/3", "2/3", 0.1585]], "relaxed_in": "r²SCAN", "starting_structure": "a calculated one, made by putting other elements into a structure from the Materials Project or the Crystallography Open Database and relaxing it with the learned potential PET-OMat"}, "values": {"band_gap_eV": 2.08, "gap_type": "indirect", "valence_top_at": "near k = (0.02, 0.01, 0.5)", "conduction_bottom_at": "M", "least_direct_gap_eV": 2.77, "least_direct_gap_at": "near k = (0.4, 0, 0.11)", "band_gap_with_spin_orbit_eV": 2.07}, "ground_state": {"method": "r²SCAN", "program": "dft", "energy_above_hull_meV_per_atom": 0, "band_gap_eV": 1.74, "magnetic_order": "none"}, "notes_on_the_results": {"notes": ["The gap with spin–orbit coupling is HSE06's, less the 0.01 eV that the coupling takes from the gap in r²SCAN on this structure."]}, "run_times": {"this_property": ["HSE06 single point with band energies (4 atoms, 144 k-points, bands at 2 k-points): 9 s on 16 vCPUs (Intel Xeon).", "r²SCAN+SOC single point with band energies (4 atoms, 144 k-points, with a search for the band edges over many further k-points): 9 s on 4 vCPUs (AMD EPYC).", "Together these used 3.0 vCPU-minutes.", "Of these, the runs added for a study of the band edges with spin–orbit coupling (methods run: r²SCAN+SOC) used 36 vCPU-seconds.", "A calculation may also rest on runs that weren't added for it."]}}